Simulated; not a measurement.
{"formula": "Nb6V2W", "space_group": "P-1", "property": "plasma frequency and Fermi velocity", "method": {"name": "r²SCAN", "program": "The DFT code and BoltzTraP2 26.3.1", "known_error": "In our tests on 28 metals, its plasma frequencies missed the measured ones by 13% in the median and were mostly too high, most of all in the magnets Fe and FeSn, at 1.7 and 2.6 times the measured."}, "notes": ["BoltzTraP2 interpolated the bands from 16746 irreducible k-points. The sums over the Fermi surface are at 300 K, without spin–orbit coupling. The plasma frequency is Drude's, unscreened. All electrons are taken to have one mean free path λ, which isn't calculated. Correlations that make electrons heavier are left out.", "These are the figures of the magnetic order that is given, and can change much with that order.", "The remaining notes are on the crystal's structure and ground state.", "r²SCAN can give a metal moments that are too large, or that the real one lacks, and can choose the wrong order."], "structure": {"cell": {"a": 2.787, "b": 7.014, "c": 7.979, "alpha": 100.33, "beta": 90.42, "gamma": 97.03}, "sites": [["Nb", "2i", 0.2215, 0.6686, 0.112], ["Nb", "2i", 0.3379, 1.0011, 0.6652], ["Nb", "2i", 0.4393, 0.3366, 0.2318], ["V", "2i", 0.1198, 0.3352, 0.5527], ["W", "1a", 0, 0, 0]], "relaxed_in": "r²SCAN", "starting_structure": "a calculated one from the Alexandria database"}, "values": {"plasma_frequency_eV": 3.95, "rms_fermi_velocity_1e5_m_per_s": 3.33, "resistivity_times_mean_free_path_1e-16_ohm_m2": 11.7, "lowest_plasma_frequency_eV": 3.61, "highest_plasma_frequency_eV": 4.36, "resistivity_times_mean_free_path_along_best_axis_1e-16_ohm_m2": 9.52, "resistivity_times_mean_free_path_along_worst_axis_1e-16_ohm_m2": 13.8}, "ground_state": {"method": "r²SCAN", "program": "dft", "energy_above_hull_meV_per_atom": 65, "magnetic_order": "antiferromagnetic"}, "notes_on_the_results": {"notes": ["The plasma frequency is 4.36 eV at 5° from the normal to the bc plane, 3.84 at 24° from the normal to the ac plane and 3.61 at 17° from [01−1], with a root mean square of 3.95. On their own k-mesh, these sums have 0.91 states per eV and atom at the Fermi level.", "The resistivity times λ is 9.52 × 10⁻¹⁶ Ω m² at 2° from the normal to the bc plane, 12.8 at 23° from [011] and 13.8 at 15° from [01−1], with a harmonic mean of 11.7."]}, "run_times": {"this_property": ["r²SCAN single point with band energies, 80 runs (18 atoms, 300 k-points, spin-polarised): from 73 s (bands at 389 k-points) to 6.5 min (bands at 390 k-points) on 16 vCPUs, summing to 3.0 h.", "BoltzTraP2, band interpolation and Boltzmann transport, 4 runs (18 atoms): from 5 s (32 bands, 127 irreducible k-points) to 46 s (34 bands, 2,578 irreducible k-points) on 4 vCPUs (AMD EPYC), summing to 70 s.", "BoltzTraP2, band interpolation and Boltzmann transport, 2 runs (18 atoms, 34 bands): 2.9 min (7,922 irreducible k-points) and 18 min (16,746 irreducible k-points) on 32 vCPUs.", "Together these used 59 vCPU-hours."]}}